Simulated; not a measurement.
{"property": "segregation of a dopant, solute or vacancy to a planar fault", "host": "Ru", "host_structure": "fcc", "fault": "coherent twin boundary on (1 1 1)", "guest": "Te on a site of Ru", "series": ["Guests on sites of Ru at the coherent twin boundary on (1 1 1) in fcc Ru"], "definition": "A segregation energy is that of the cell with the guest at a site, less that with it at the reference, 8.7 Å from the fault's middle. A negative one means that the fault binds the guest.", "method": "r²SCAN, with plane waves and PAW, in a fixed periodic cell of 192 sites, in which the faults lie 17 Å apart and the guest 9.3 Å from its images. The learned potential PET-MAD, which knows no charge, relaxed 15 starts, with the guest or its neighbours pushed off each site. r²SCAN relaxed every atom, from each ideal site, keeping each start's symmetry. The plane waves faded out smoothly about a cutoff of 450 eV, with Gaussian smearing of 0.2 eV, and energies are taken to zero width. It was relaxed on 4×4×1 k-points, and its energy is on 7×7×2. The DFT code's search for lower electronic states ran on each final structure, on the coarser mesh, and included magnetic ones. PBEsol and RPBE repeated the main sites as single points on r²SCAN's structures, at 360 and 360 eV. The structures were scaled by 0.996 for PBEsol and 1.012 for RPBE, which brings the pure host to that functional's own volume. There is no spin–orbit coupling, and no vibration or temperature. Neighbours are listed out to 3.27 Å, or to 1.22 times the nearest one's distance if that is more.", "known_errors": "No segregation energy has been checked directly. The changes that they imply in an intrinsic fault's energy missed their check against four measured alloys of Cu and Ag, with 5 to 10% of solute: all fell, as measured, but the median error was 75% (8 mJ/m²), and the three of Cu fell too far. Wider or longer cells, or denser k-meshes, moved the energies of ten substitutional solutes in nonmagnetic elemental metals by 0.005 eV (5%) on average, and at most by 0.02. Larger cells weren't tried in compounds. A search with three times the starts and no symmetry changed one of 13 cases drawn at random, none of them an interstitial, by over 0.01 eV. That was Ni in TiN, by 0.06, which can leave its site in several directions. A metal's expansion is an estimate, corrected by the finer mesh's stress and a guessed stiffness, and can differ by 0.05 Å from its relaxed structure's.", "doubts": ["Some of these results are doubtful; see the notes after them."], "segregation_energy_on_the_site_nearest_the_fault's_middle_eV": {"r2SCAN": 0.457, "PBEsol": 0.411, "RPBE": 0.424}, "agreement": "The methods agree on the sign. They span 0.046, or 11% of their mean size.", "lowest_site_near_the_fault": {"height_ang": -4.36, "segregation_energy_eV": {"r2SCAN": 0.009, "PBEsol": 0.002, "RPBE": 0.007}}, "sites": [{"height_ang": 0.0, "segregation_energy_eV": {"r2SCAN": 0.457, "PBEsol": 0.411, "RPBE": 0.424}, "r2SCAN": {"without_the_guest": {"stacking": "hexagonal", "neighbours_ang": "6 Ru at 2.638, 6 Ru at 2.677", "bader_charge_e": 0.01}, "neighbours_ang": "6 Ru at 2.722, 6 Ru at 2.760", "move_off_the_site_ang": 0.0, "bader_charge_e": 0.14, "segregation_on_the_coarser_mesh_eV": 0.484}}, {"height_ang": -2.14, "segregation_energy_eV": {"r2SCAN": 0.38, "PBEsol": 0.35, "RPBE": 0.347}, "r2SCAN": {"without_the_guest": {"stacking": "cubic", "neighbours_ang": "3 Ru at 2.638, 6 Ru at 2.677, 3 Ru at 2.709", "bader_charge_e": 0.0}, "neighbours_ang": "6 Ru at 2.749, 6 Ru at 2.770", "move_off_the_site_ang": 0.07, "bader_charge_e": 0.11, "segregation_on_the_coarser_mesh_eV": 0.396}}, {"height_ang": -4.36, "segregation_energy_eV": {"r2SCAN": 0.009, "PBEsol": 0.002, "RPBE": 0.007}, "r2SCAN": {"without_the_guest": {"stacking": "cubic", "neighbours_ang": "3 Ru at 2.661, 6 Ru at 2.677, 3 Ru at 2.709", "bader_charge_e": -0.01}, "neighbours_ang": "6 Ru at 2.762, 3 Ru at 2.769, 3 Ru at 2.807", "move_off_the_site_ang": 0.0, "bader_charge_e": 0.09, "segregation_on_the_coarser_mesh_eV": -0.006}}, {"height_ang": -6.53, "segregation_energy_eV": {"r2SCAN": 0.157}, "r2SCAN": {"without_the_guest": {"stacking": "cubic", "neighbours_ang": "3 Ru at 2.661, 6 Ru at 2.677, 3 Ru at 2.682", "bader_charge_e": 0.01}, "neighbours_ang": "6 Ru at 2.762, 3 Ru at 2.772, 3 Ru at 2.782", "move_off_the_site_ang": 0.0, "bader_charge_e": 0.11, "segregation_on_the_coarser_mesh_eV": 0.112}}, {"height_ang": -8.72, "role": "the reference", "stands_at_eV": 0.0, "r2SCAN": {"without_the_guest": {"stacking": "cubic", "neighbours_ang": "6 Ru at 2.677, 6 Ru at 2.682", "bader_charge_e": 0.0}, "neighbours_ang": "6 Ru at 2.764, 6 Ru at 2.780", "move_off_the_site_ang": 0.0, "bader_charge_e": 0.09}}], "change_in_the_fault's_energy_for_each_percent_of_those_sites_mJ_per_m2": {"about": "It's an estimate for dilute guests spread at random, with no segregation. One part sums the energies on the 5 atomic planes of Ru nearest the fault, and is uncertain by about 20.3, from the reference alone. The other is from the fault's own stress, as each per cent changes the lattice by +0.171%, taken as alike along all axes.", "r2SCAN": 25.3, "its_parts": {"from_the_sites": 31.9, "from_the_lattice": -6.6}}, "relaxation_volume_at_the_reference_from_the_cell's_pressure_r2SCAN_ang3": 7.0, "clean_fault_r2SCAN": {"energy_mJ_per_m2": -252, "expansion_along_the_normal_ang": -0.04, "volume_for_each_site_ang3": 13.53}, "perfect_crystal_r2SCAN": {"space_group": "Fm-3m (225)", "unstrained_cell_to_which_the_indices_refer": {"a_ang": 3.786, "b_ang": 3.786, "c_ang": 3.786, "alpha": 90.0, "beta": 90.0, "gamma": 90.0}, "bulk_modulus_at_fixed_shape_and_sites_GPa": 332}, "structures_r2SCAN": {"about": "The atoms are those nearest the guest, in Å from it, with z along the fault's normal.", "cell_ang": [[8.031, -4.636, 0.0], [0.0, 9.273, 0.0], [0.0, 0.0, 34.883]], "at_a_height_of_0.0_ang": ["Te 0.000 0.000 0.000", "Ru 1.349 2.365 0.000", "Ru 2.722 -0.015 0.000", "Ru -1.374 -2.350 0.000", "Ru 1.374 -2.350 0.000", "Ru -2.722 -0.015 0.000", "Ru -1.349 2.365 0.000", "Ru -1.401 0.809 -2.237", "Ru -1.401 0.809 2.237", "Ru 0.000 -1.617 -2.237", "Ru 0.000 -1.617 2.237", "Ru 1.401 0.809 -2.237", "Ru 1.401 0.809 2.237", "Ru -2.675 -1.544 -2.148", "Ru -2.675 -1.544 2.148", "Ru 2.675 -1.544 -2.148", "Ru 2.675 -1.544 2.148", "Ru 0.000 3.089 -2.148", "Ru 0.000 3.089 2.148", "Ru -2.686 3.088 -2.150", "Ru -2.686 3.088 2.150", "Ru 1.331 -3.870 -2.150", "Ru 1.331 -3.870 2.150", "Ru 4.012 2.316 0.000", "Ru 0.000 -4.632 0.000", "Ru -4.012 2.316 0.000", "Ru -1.331 -0.768 -4.377", "Ru -1.331 -0.768 4.377", "Ru 0.000 1.537 -4.377", "Ru 0.000 1.537 4.377"], "at_the_reference": ["Te 0.000 0.000 0.000", "Ru 1.382 2.394 0.000", "Ru 2.764 0.000 0.000", "Ru -1.382 -2.394 0.000", "Ru 1.382 -2.394 0.000", "Ru -2.764 0.000 0.000", "Ru -1.382 2.394 0.000", "Ru 1.385 0.800 -2.274", "Ru -1.385 -0.800 2.274", "Ru 1.385 -0.800 2.274", "Ru 0.000 -1.600 -2.274", "Ru 0.000 1.600 2.274", "Ru -1.385 0.800 -2.274", "Ru 2.664 1.538 2.187", "Ru -2.664 -1.538 -2.187", "Ru 0.000 -3.076 2.187", "Ru 2.664 -1.538 -2.187", "Ru -2.664 1.538 2.187", "Ru 0.000 3.076 -2.187", "Ru 4.015 2.318 0.000", "Ru 0.000 4.636 0.000", "Ru 4.015 -2.318 0.000", "Ru -4.010 -0.781 2.202", "Ru 2.682 3.082 -2.202", "Ru -2.682 -3.082 2.202", "Ru 4.010 0.781 -2.202", "Ru -1.328 -3.863 -2.202", "Ru 2.682 -3.082 2.202", "Ru 1.328 -3.863 -2.202", "Ru 4.010 -0.781 2.202"]}, "notes_on_the_results": {"doubts": ["The two farthest sites differ by 0.157 eV, or 34% of the largest energy near the fault, so the reference is that uncertain."]}, "run_times": ["r²SCAN relaxation of the perfect crystal, in the DFT code (1 atoms): 14 s on 8 vCPUs (AMD EPYC).", "r²SCAN relaxation of a fault, with single points of it and of the perfect crystal, in the DFT code (16 atoms): 452 s on 16 vCPUs (AMD EPYC).", "a search of a guest's sites and forms on the learned potential PET-MAD (192 atoms): 85 s on 16 vCPUs (AMD EPYC).", "r²SCAN runs of the wide cell without a guest, in the DFT code, 2 runs (192 atoms): 90 to 582 s each on 16 vCPUs (AMD EPYC).", "r²SCAN relaxation and single point of a guest at one site, in the DFT code, 5 runs (192 atoms): 2,038 to 2,821 s each on 32 vCPUs (AMD EPYC, Intel Xeon).", "PBEsol search for the perfect crystal's volume, in the DFT code (1 atoms): 8 s on 8 vCPUs (AMD EPYC).", "PBEsol single points on r²SCAN's structures, in the DFT code, 4 runs (192 atoms): 995 to 2,393 s each on 16 vCPUs (AMD EPYC, Intel Xeon, Intel Xeon 6975P-C).", "RPBE search for the perfect crystal's volume, in the DFT code (1 atoms): 7 s on 8 vCPUs (AMD EPYC).", "RPBE single points on r²SCAN's structures, in the DFT code, 4 runs (192 atoms): 700 to 3,662 s each on 16 vCPUs (AMD EPYC, AMD EPYC 9755, Intel Xeon)."]}